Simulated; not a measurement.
{"formula": "LaOS", "space_group": "Cmce", "property": "pair of antisites", "of": {"defect": "O and S on each other's sites", "charge": 0}, "method": {"name": "r²SCAN supercell, relaxed in a fixed cell", "program": "dft", "known_error": "It wasn't checked against measurement; in our tests larger cells changed it by up to 0.52 eV, and may change it by more where the two atoms aren't neighbours or leave their sites."}, "notes": ["Two nearby atoms of unlike elements, from among O and S, were exchanged in a supercell of 72 atoms that repeats every 11.9 Å, and all atoms were relaxed in the fixed cell.", "Only the neutral defect was calculated, though in a crystal with a gap a charged one may cost less.", "The remaining notes are on the crystal's structure and ground state.", "The gap in r²SCAN is typically 20 to 30% too narrow, by our tests."], "caution": "Some of these results are doubtful; see the notes after them.", "values": {"energy_to_exchange_two_nearby_atoms_eV": 3.21}, "structure": {"cell": {"a": 13.271, "b": 5.95, "c": 5.945}, "sites": [["La", "8d", 0.1612, 0, 0], ["O", "8e", 0.25, 0.2442, 0.25], ["S", "8f", 0, 0.1247, 0.625]], "relaxed_in": "r²SCAN", "starting_structure": "a measured one from the Crystallography Open Database"}, "ground_state": {"method": "r²SCAN", "program": "dft", "energy_above_hull_meV_per_atom": 0, "magnetic_order": "none"}, "notes_on_the_results": {"notes": ["The pair is O–S (3.49 Å), whose exchange takes 3.21 eV.", "The mean distance to the atoms that were nearest to each site goes from 2.41 to 2.67 Å with S on O's site (4 La) and from 2.10 to 1.67 Å with O on S's site (1 S). The distances that shorten by 0.4 Å or more, to under 3.6 Å, are 2 La–O from 3.18 to 2.63 Å, 1 O–S from 2.10 to 1.67 Å, 1 O–O from 3.49 to 2.89 Å and 2 O–O from 4.05 to 3.44 Å. One O atom moves by 0.8 Å.", "The crystal's gap in r²SCAN is 1.83 eV, and the swap leaves no level deep in it, and no free electrons or holes.", "A learned potential (PET-OMat) gave DFT its first guess, and found no other low minimum by pushing the atoms around this pair, leaving aside any in which it goes back. The relaxation kept any symmetry that the pair has, which may be all that stops its atoms from going back."]}, "run_times": {"this_property": ["The learned potential PET-OMat, relaxations of a supercell with an antisite pair (72 atoms, 1 defect position): 43 s on 16 vCPUs (AMD EPYC).", "r²SCAN relaxation in a fixed cell, 2 runs (72 atoms, 8 k-points, 5 steps): 46 to 53 s each on 16 vCPUs (AMD EPYC).", "r²SCAN single point, 3 runs (72 atoms): from 52 s (16 k-points) to 63 s (8 k-points, spin-polarised) on 16 vCPUs (AMD EPYC), summing to 3.0 min.", "r²SCAN single point, 2 runs (12 atoms): 8 s (48 k-points) and 11 s (96 k-points) on 4 vCPUs (AMD EPYC).", "Together these used 86 vCPU-minutes.", "Its runs, timed or not, include those on the perfect crystal."]}}